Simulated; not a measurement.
{"material": "amorphous W₆₀Zr₄₀", "nominal_atomic_percent": {"W": 60.0, "Zr": 40.0}, "how_its_cells_were_made": "The learned potential PET-MAD-S 1.6 cooled 6 melts of about 100 atoms (starting temperature 2700 to 2900 K) at 22 to 23 K/ps, with its pressure corrected to DFT's, to 45% of their starting temperature, and then to 300 K in a few ps. VASP, in r²SCAN at one k-point, without spin, then relaxed each glass's atoms and volume at 0 K. So fast a quench leaves more disorder than a real glass has, and the composition may really crystallise or unmix.", "cell": "Number 6 of 6. One cell's values scatter about the glass's.", "atoms_in_the_cell": {"W": 60, "Zr": 40}, "structure": {"method": "A learned potential's quench, relaxed in r²SCAN by VASP.", "cubic_cell_side_angstrom": 12.374, "positions_angstrom": {"W": [[2.72, 2.87, 3.37], [0.18, 2.36, 6.71], [11.84, 6.25, 10.09], [9.35, 5.95, 9.15], [7.04, 1.82, 0.21], [2.01, 8.06, 11.44], [5.52, 9.23, 10.28], [6.5, 0.17, 2.38], [10.42, 3.64, 2.7], [7.89, 4.28, 1.4], [12.08, 6.69, 7.16], [3.1, 9.31, 9.17], [2.19, 1.38, 5.48], [1.0, 5.46, 12.01], [5.04, 1.9, 10.29], [0.22, 2.65, 3.91], [9.5, 9.15, 1.66], [2.28, 6.98, 7.97], [2.62, 6.86, 1.49], [11.48, 5.01, 5.06], [9.77, 2.38, 0.22], [5.49, 3.9, 11.93], [5.1, 0.89, 7.2], [0.56, 5.12, 2.77], [8.45, 1.89, 2.66], [4.19, 6.24, 6.03], [6.98, 9.99, 1.95], [7.69, 7.98, 8.64], [8.6, 10.57, 9.24], [10.42, 10.1, 11.75], [4.22, 11.86, 9.61], [10.54, 11.12, 6.7], [9.02, 0.22, 11.0], [11.29, 11.12, 9.37], [12.05, 0.03, 4.67], [4.39, 10.86, 2.11], [9.0, 11.93, 1.07], [2.78, 1.72, 8.18], [4.97, 7.33, 8.46], [2.38, 0.61, 11.27], [3.64, 8.82, 6.37], [3.39, 10.76, 11.97], [10.46, 8.54, 8.22], [11.0, 0.97, 2.41], [6.95, 0.49, 9.36], [0.03, 8.78, 9.86], [6.22, 7.85, 6.05], [0.38, 1.75, 9.33], [11.34, 3.53, 10.61], [2.22, 9.32, 1.87], [9.78, 7.74, 10.92], [8.16, 3.97, 4.62], [6.93, 1.5, 4.85], [3.58, 5.38, 3.6], [6.51, 5.78, 4.05], [5.32, 5.77, 1.39], [3.23, 11.4, 7.06], [0.48, 12.24, 7.12], [7.85, 9.38, 11.55], [1.51, 11.47, 9.41]], "Zr": [[0.73, 10.49, 12.11], [2.17, 10.57, 4.51], [6.8, 6.32, 10.73], [1.84, 4.56, 5.86], [4.17, 1.27, 0.84], [12.1, 7.75, 0.94], [10.01, 1.17, 8.59], [8.42, 9.51, 6.42], [11.74, 10.5, 2.47], [1.64, 0.24, 2.29], [5.83, 10.25, 7.86], [10.34, 5.28, 0.19], [10.53, 4.05, 7.68], [3.73, 6.12, 10.95], [5.67, 3.15, 2.72], [2.52, 3.2, 10.82], [0.84, 9.49, 7.14], [0.32, 2.87, 0.81], [4.89, 8.46, 0.36], [3.04, 4.16, 1.07], [4.5, 4.28, 8.62], [4.86, 3.46, 5.63], [11.09, 8.65, 5.02], [1.25, 4.56, 8.83], [7.36, 2.68, 7.54], [9.97, 1.91, 5.29], [6.93, 5.43, 7.39], [5.77, 10.68, 4.84], [9.8, 6.27, 3.11], [7.64, 7.2, 1.19], [1.54, 7.41, 4.5], [7.86, 12.23, 6.76], [11.71, 0.48, 11.8], [9.2, 6.49, 6.16], [7.98, 8.39, 3.95], [6.17, 11.54, 11.93], [4.63, 8.11, 3.43], [9.06, 11.5, 3.93], [8.1, 3.44, 10.44], [4.29, 0.63, 4.13]]}}, "density": {"method": "The volume that VASP's r²SCAN gave after the learned potential's quench.", "known_error": "Against 31 measured amorphous metals it was 3% high on average, and its root-mean-square error in a change was 9%.", "g_per_cm3": 12.9}, "resistivity": {"method": "Calculated by the Kubo–Greenwood formula, in r²SCAN without spin, by our plane-wave PAW DFT code, at 500 eV on a shifted 3×3×3 mesh. The formula's delta function is broadened to a half-width of 0.1 eV at 1/e of its height. The conductivity is averaged over the axes. The structure is VASP's relaxed one, with no thermal motion, so the temperature enters only by the Fermi function. Spin–orbit coupling, localisation beyond the cell, and a real sample's impurities, voids and surfaces are left out.", "known_error": "It narrowly missed our bar on 93 measured amorphous metals with under 40% of Mn, Fe and Co. It was about 10% low on average, and the root-mean-square error of the logarithm was 26% (32% among films), against 53% for one constant. By a split made afterwards, the 71 that are based on transition metals give 21% against 28%, with 83% of clearly different pairs in the right order, where our bar is 85%. All ten that measure over 300 µΩ cm came out at 0.4 to 0.7 of that. Only one of the 93 held nitrogen, and none was a boride or phosphide of an early transition metal.", "at_300_k_microohm_cm": 145.0, "at_other_broadenings_microohm_cm": {"0.05 eV": 146.0, "0.2 eV": 142.0, "0.4 eV": 138.0}, "notes_on_the_results": {"cautions": ["Among the checked alloys that were calculated at 100 to 200 µΩ cm, one constant did as well as this method (22%), so a small difference from another such alloy may not be real."]}}, "density_of_states": {"method": "Our sums over the same levels, in r²SCAN without spin, by our plane-wave PAW DFT code, each broadened by exp(−x²/s²) with s = 0.15 eV, and counting both spins.", "known_error": "It wasn't checked against measurements. A measured Sommerfeld coefficient is larger than the bare one, by the electrons' coupling to vibrations and spins.", "at_the_fermi_level_per_ev_and_atom": 0.84}, "run_times": ["r²SCAN ground state and Kubo–Greenwood sums in our DFT code (100 atoms): 414 s on 16 vCPUs (AMD EPYC)."]}